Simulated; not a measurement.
{"formula": "DyWO4Cl", "space_group": "C2/m", "property": "orbital make-up of the electronic states", "method": {"name": "r²SCAN, with Löwdin's projections of the states", "program": "our DFT code", "known_error": "In our tests on 61 crystals, our DFT code and VASP agreed within 0.05 eV on a centre and 1 point on a share nine times in ten, but another choice of orbitals often changes a share by 10 to 60% of itself, and typically moves a centre by 0.1 eV, or by 0.3 for an early metal's d and 0.7 for a metal's p."}, "notes": ["Our DFT code projects the states on free atoms' orbitals, made orthogonal by Löwdin's method, and our own script averages over energy, so counts and shares are approximate.", "A shell's centre is the mean energy of the middle 80% of its filled states, over all its element's atoms, and its marks are the means around their 10% and 90% points. Its count includes its share of the bonds, so a formally empty shell has one too.", "What a shell has below the lowest energy that is counted, as in the 2s bands of N, O and F, is left out, so its count can be short.", "Energies are from the valence-band top, and states are counted down to −12 eV. A shell may have gaps between its marks, so its centre is a mean and needn't be a level. Weight in a distant band can pull a mark far out, and the centre too.", "The shares of the highest filled and the lowest empty state are means over any states that are degenerate with them. Those within 0.3 eV can differ, since a flatter band nearby can outweigh that state.", "The rest of the states lies in shells that aren't named, such as most elements' outer s, or in no orbital, as between the atoms. Most metals' empty p shells aren't projected on, so their neighbours' counts and shares take in part of that weight.", "The d shell of Dy is wide enough to take in part of the neighbours' states, so its weight in the filled states can be too high.", "These states are calculated without spin–orbit coupling, which would split W 5d.", "The remaining notes are on the crystal's structure and ground state.", "Dy is calculated as trivalent, with its 4f electrons held in the core, so their moment and levels are left out. Its PAW file is pslibrary's, regenerated with an added f projector that was set by agreement with VASP.", "The gap in r²SCAN is usually too narrow, but the 4f levels that are left out, above all Pr's and Tb's, can really lie inside a wide gap, and make the real one narrower still.", "The ground state's values with spin–orbit coupling are our DFT code's without it, plus the changes that VASP finds in r²SCAN, since our DFT code can't add it with our PAW files that hold 4f electrons in the core."], "values": {"filled_shells": {"Dy 5d": {"electrons_per_atom": 1.2, "centre_eV": -3.27, "lower_mark_eV": -5.1, "upper_mark_eV": -1.1}, "W 5d": {"electrons_per_atom": 3.1, "centre_eV": -4.55, "lower_mark_eV": -5.3, "upper_mark_eV": -3.4}, "O 2p": {"electrons_per_atom": 4.8, "centre_eV": -3.01, "lower_mark_eV": -5.0, "upper_mark_eV": -1.2}, "Cl 3p": {"electrons_per_atom": 5.5, "centre_eV": -1.04, "lower_mark_eV": -2.4, "upper_mark_eV": -0.3}}, "shares_within_0.3_eV_of_the_valence_band_top_percent": {"Cl 3p": 93, "Dy 5d": 3, "O 2p": 2, "the rest": 1}, "shares_within_0.3_eV_of_the_conduction_band_bottom_percent": {"W 5d": 53, "Dy 5d": 23, "O 2p": 20, "Cl 3p": 1, "the rest": 3}, "shares_of_the_highest_filled_state_percent": {"Cl 3p": 93, "Dy 5d": 3, "O 2p": 2, "the rest": 1}, "shares_of_the_lowest_empty_state_percent": {"W 5d": 52, "Dy 5d": 26, "O 2p": 17, "Cl 3p": 2, "the rest": 2}}, "structure": {"cell": {"a": 10.259, "b": 7.243, "c": 6.844, "beta": 107.53}, "sites": [["Dy", "4i", 0.2231, 0, 0.1132], ["W", "4i", 0.3631, 0, 0.733], ["O", "4i", 0.2968, 0, 0.4648], ["O", "4i", 0.4564, 0, 0.1948], ["O", "8j", 0.2005, 0.3095, 0.1552], ["Cl", "4i", 0.0095, 0, 0.7644]], "relaxed_in": "r²SCAN", "starting_structure": "a calculated one from the Materials Project"}, "ground_state": {"method": "r²SCAN", "program": "our DFT code", "energy_above_hull_meV_per_atom": 0, "magnetic_order_without_4f_moments": "none"}, "run_times": {"this_property": ["Our DFT code, r²SCAN single point with density of states (14 atoms, 100 k-points, 900-point k-mesh for the density of states): 25 s on 16 vCPUs (AMD EPYC)."]}}